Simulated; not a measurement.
{"formula": "CsSH", "space_group": "I4/m", "property": "Seebeck coefficient against doping and temperature", "of": {"carriers": "electrons"}, "method": {"name": "Boltzmann equation at a constant relaxation time, on HSE06's bands with spin–orbit coupling, as our own script fitted them to its levels and r²SCAN's", "program": "Our DFT code and BoltzTraP2 26.3.1", "known_error": "In our only tests with gaps over 1 eV in r²SCAN, on three oxides and TiCoSb, whose gaps reach 2.2 eV, it fell short of all 14 measured coefficients, typically by a third."}, "notes": ["BoltzTraP2 interpolated the bands from 83 k-points that symmetry leaves distinct, and misses further points near the edges by about 2 meV.", "Each mass is that of one parabolic band with as many electrons and the same conductivity or Seebeck coefficient.", "The values without an axis are for grains of all orientations side by side.", "While one sign of carrier conducts, the coefficient depends on how the relaxation time changes with energy, and not on its length. The second set of values has scattering in proportion to the density of states, which in doped crystals missed measurements by more, nearly always falling short, and sometimes had the wrong sign.", "Doping only moves the Fermi level in the static crystal's bands, which is crude at 10²¹ per cm³. Phonon drag and polarons are left out, and whether the crystal can be so doped or so heated isn't calculated.", "The remaining notes are on the crystal's structure and ground state.", "The gap in r²SCAN+rVV10 is typically 20 to 30% too narrow, by our tests."], "caution": "Some of these results are doubtful; see the notes after them.", "values": {"net_doping_per_cm3": [1e+18, 1e+19, 1e+20, 1e+21], "seebeck_coefficient_microvolt_per_K": {"300 K": [-447, -253, -95, -33], "600 K": [-548, -352, -175, -66], "900 K": [-617, -420, -234, -97]}, "seebeck_coefficient_with_scattering_by_density_of_states_microvolt_per_K": {"300 K": [-396, -206, -58, -17], "600 K": [-486, -291, -115, -38], "900 K": [-544, -347, -164, -56]}, "seebeck_coefficient_by_axis_microvolt_per_K": {"a": {"300 K": [-445, -252, -93, -31], "600 K": [-544, -347, -170, -63], "900 K": [-610, -413, -227, -92]}, "c": {"300 K": [-458, -265, -107, -39], "600 K": [-574, -378, -202, -78], "900 K": [-652, -454, -267, -111]}}, "conductivity_over_relaxation_time_1e18_per_ohm_m_s": {"300 K": [0.046, 0.45, 4.3, 43], "600 K": [0.044, 0.44, 4.3, 43], "900 K": [0.043, 0.43, 4.3, 43]}, "conductivity_over_relaxation_time_by_axis_1e18_per_ohm_m_s": {"a": {"300 K": [0.06, 0.6, 5.6, 49], "600 K": [0.056, 0.56, 5.4, 49], "900 K": [0.054, 0.54, 5.3, 49]}, "c": {"300 K": [0.017, 0.17, 1.8, 30], "600 K": [0.019, 0.19, 2.0, 30], "900 K": [0.021, 0.22, 2.3, 31]}}, "fermi_level_above_the_conduction_band_bottom_eV": {"300 K": [-0.07, 0.0, 0.1, 0.4], "600 K": [-0.2, -0.07, 0.08, 0.4], "900 K": [-0.35, -0.17, 0.04, 0.38]}, "conductivity_mass_in_electron_masses": {"300 K": [0.62, 0.62, 0.65, 0.66], "600 K": [0.64, 0.65, 0.66, 0.66], "900 K": [0.65, 0.65, 0.66, 0.65]}, "seebeck_mass_in_electron_masses": {"300 K": [0.7, 0.7, 0.73, 1.1], "600 K": [0.76, 0.77, 0.83, 1.1], "900 K": [0.87, 0.87, 0.92, 1.2]}, "highest_power_factor_over_relaxation_time_1e10_W_per_m_K2_s": {"300 K": 5.5, "600 K": 19, "900 K": 40}, "doping_at_that_power_factor_per_cm3": {"300 K": 5e+20, "600 K": 1e+21, "900 K": 1e+21}, "seebeck_coefficient_at_that_power_factor_microvolt_per_K": {"300 K": -52, "600 K": -66, "900 K": -97}, "with_a_coefficient_of_at_least_100_microvolt_per_K": {"highest_power_factor_over_relaxation_time_1e10_W_per_m_K2_s": {"300 K": 4.0, "600 K": 18, "900 K": 40}, "doping_at_that_power_factor_per_cm3": {"300 K": 5e+19, "600 K": 4e+20, "900 K": 9e+20}, "seebeck_coefficient_at_that_power_factor_microvolt_per_K": {"300 K": -129, "600 K": -100, "900 K": -100}}, "gap_of_these_bands_eV": 4.56}, "structure": {"cell": {"a": 8.164, "c": 9.072}, "sites": [["Cs", "4d", 0, 0.5, 0.25], ["Cs", "4e", 0, 0, 0.2317], ["H", "8h", 0.2592, 0.418, 0], ["S", "8h", 0.2519, 0.7415, 0]], "relaxed_in": "r²SCAN+rVV10", "starting_structure": "a calculated one from the Materials Project"}, "ground_state": {"method": "r²SCAN+rVV10", "program": "our DFT code", "energy_above_hull_meV_per_atom": 0, "magnetic_order": "none"}, "notes_on_the_results": {"notes": ["The bands are r²SCAN's, corrected by a fit to HSE06's own levels at 73 k-points. Near the edges the fit misses a point that is left out of it by about 9 meV, on average.", "The bands have a gap of 4.56 eV, against a gap of 3.85 eV in r²SCAN with spin–orbit coupling.", "Within 0.3 eV of their bottom, the conduction bands have minima at Γ (one valley) and at Γ (one valley, 0.20 eV higher).", "The highest power factor is sought among the dopings of 10¹⁷ to 10²¹ per cm³ that give the coefficient the carriers' own sign, and leave the Fermi level within 0.5 eV of the gap. At 600 and 900 K it is still rising at one of those limits. At 300, 600 and 900 K its coefficient is under 100 μV/K in size, so the carriers' own conduction of heat would leave a poor thermoelectric.", "The remaining notes are on the crystal's structure and ground state.", "Only estimates put some other structures of this formula higher, so one may still be lower. They rest partly on a stored DFT result in VASP's r²SCAN, shifted by a fit to the scale of our DFT code's r²SCAN+rVV10, and partly on a structure that a learned potential relaxed, and DFT didn't."]}, "run_times": {"this_property": ["Our DFT code, r²SCAN single point, 2 runs (12 atoms): 5 s (3×3×3 k-mesh) and 11 s (5×5×5 k-mesh) on 4 vCPUs (AMD EPYC).", "Our DFT code, r²SCAN single point with band energies, 2 runs (12 atoms, 3×3×3 k-mesh): 5 s (bands at 3 k-points) and 9 s (bands at 44 k-points) on 4 vCPUs (AMD EPYC).", "Our DFT code, r²SCAN+SOC single point with band energies, 4 runs (12 atoms, 3×3×3 k-mesh): from 7 s (bands at 5 k-points) to 18 s (bands at 62 k-points) on 16 vCPUs (AMD EPYC), summing to 51 s.", "Gaussian-process model of a hybrid's correction to the bands, 4 runs: 1 to 2 s each on 4 vCPUs (AMD EPYC), summing to 6 s.", "Our DFT code, HSE06+SOC single point with band energies, 3 runs (12 atoms, 16 k-points, light settings): from 82 s (bands at 20 k-points) to 91 s (bands at 28 k-points) on 16 vCPUs (AMD EPYC), summing to 4.3 min.", "BoltzTraP2, band interpolation and Boltzmann transport (12 atoms, 17 bands, 83 irreducible k-points): 5 s on 4 vCPUs (AMD EPYC).", "BoltzTraP2, band interpolation and search for valleys (12 atoms, 17 bands, 83 irreducible k-points): 2 s on 4 vCPUs (AMD EPYC).", "Together these used 85 vCPU-minutes."]}}